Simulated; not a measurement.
{"formula": "Rb2CdU3S8", "space_group": "R3m", "property": "magnetic ordering temperature, exchange couplings and magnons", "method": {"name": "r²SCAN+rVV10 fit to collinear orders' energies, with a classical Monte Carlo", "program": "The DFT code and UppASD 6.0.2", "known_error": "Our tests had too few crystals with such spins to give its error."}, "notes": ["These values belong to the calculated collinear order, which may well not be the real one, and another order would have others.", "The couplings are from the energies of collinear orders, with the relaxed crystal held. 12 runs were made, in cells of up to 28 atoms. The k-meshes have 24 to 50 points.", "The Curie–Weiss temperature is much rougher than an ordering temperature, and can have the wrong sign where couplings compete.", "With the same couplings, quantum spins S would have mean-field and Curie–Weiss temperatures (S + 1)/S times as large as these classical ones.", "The remaining notes are on the crystal's structure and ground state.", "A partly filled 5f shell has several states in r²SCAN, and a calculation can end in one that is up to 0.1 eV per atom above the lowest, with another gap and another ranking of the magnetic orders.", "The ground state's moments on uranium are the spins alone, without the orbital moments that spin–orbit coupling brings. The real moments on uranium, and their order, may be quite different, or they may vanish.", "r²SCAN puts the filled 5f levels of uranium too high and the empty ones too low, so the real gap may be much wider than r²SCAN's.", "r²SCAN+rVV10 can choose the wrong magnetic order, or give one to a crystal that really has none."], "caution": "Some of these results are doubtful; see the notes after them.", "values": {"curie_temperature_K": null}, "structure": {"cell": {"a": 7.997, "c": 24.281}, "sites": [["Rb", "3a", 0, 0, 0], ["Rb", "3a", 0, 0, 0.3499], ["Cd", "3a", 0, 0, 0.5105], ["U", "9b", 0.1653, 0.8347, 0.8315], ["S", "3a", 0, 0, 0.2215], ["S", "3a", 0, 0, 0.7722], ["S", "9b", 0.163, 0.837, 0.1064], ["S", "9b", 0.1728, 0.8272, 0.5602]], "relaxed_in": "r²SCAN+rVV10", "starting_structure": "a calculated one from the Alexandria database"}, "ground_state": {"method": "r²SCAN+rVV10", "program": "dft", "energy_above_hull_meV_per_atom": 51, "magnetic_order": "ferromagnetic", "kind_of_order_is_decided_in_this_method": false}, "notes_on_the_results": {"notes": ["Because of the f moments of U, none of the figures below is given as a value.", "They are fitted to E = −Σ J e·e over pairs of unit vectors, so a positive J favours parallel spins. There are 6 couplings, out to 8.4 Å, which take in those of longer bonds. Of the couplings, 4 are too small to tell from none, and taken as none. The fit misses the energies by 1.1 meV per spin, where those energies span 72 meV per spin. So large a misfit could hide weak couplings that matter, so the results are rough. The spins are U 2.0 μB, by the orders' net moments. Spin–orbit coupling is left out, and the functional describes the f moments of U badly, so what follows may be far from the truth.", "The chief couplings in meV, each with the first atom's number of such neighbours: U–U +24.4 (2 at 3.97 Å), +27.5 (2 at 4.03 Å).", "All of one atom's couplings add up to: U +104 meV.", "In the model this order is stable against every small turn, so no spiral, canting or other order lies lower.", "In a classical Monte Carlo (UppASD) it orders at 154 K, against 402 K in mean field. In one direction its order has next to no stiffness, since its layers or chains are hardly coupled or since couplings cancel, and a lone layer or chain of such spins never quite orders. So the Monte Carlo's figure is only an estimate: the temperature at which the order spreads across the finite sample that was simulated, or across one of its layers. Whether and where the real crystal orders would depend on its anisotropy and on quantum fluctuations, which are left out. The Curie–Weiss temperature is +402 K for these classical spins.", "Magnons, by UppASD's linear spin-wave theory without anisotropy: their band is 156 meV wide, and some spins twist almost freely, at least in one direction, so no stiffness is given for the long waves.", "The remaining notes are on the crystal's structure and ground state.", "The magnetic order is undecided, since the lowest states are too close to rank with confidence."]}, "run_times": {"this_property": ["r²SCAN+rVV10 single point, 11 runs (spin-polarised): from 23 s (28 atoms, 25 k-points) to 4.3 min (28 atoms, 24 k-points) on 16 vCPUs (Intel Xeon), summing to 16 min.", "r²SCAN+rVV10 single point (14 atoms, 50 k-points, spin-polarised): 55 s on 4 vCPUs (Intel Xeon).", "UppASD, classical Heisenberg Monte Carlo temperature scan with the model's ground state and spin waves (3 spins and 6 couplings per cell, supercells of some thousands of spins): 35 s on 16 vCPUs (AMD EPYC).", "Together these used 4.6 vCPU-hours."]}}